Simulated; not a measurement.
{"formula": "Ni3AsSe", "space_group": "Pmc2_1", "property": "orbital make-up of the electronic states", "method": {"name": "r²SCAN, with Löwdin's projections of the states", "program": "our DFT code", "known_error": "In our tests on 61 crystals, our DFT code and VASP agreed within 0.05 eV on a centre and 1 point on a share nine times in ten, but another choice of orbitals often changes a share by 10 to 60% of itself, and typically moves a centre by 0.1 eV, or by 0.3 for an early metal's d and 0.7 for a metal's p."}, "notes": ["Our DFT code projects the states on free atoms' orbitals, made orthogonal by Löwdin's method, and our own script averages over energy, so counts and shares are approximate.", "A shell's centre is the mean energy of the middle 80% of its filled states, over all its element's atoms, and its marks are the means around their 10% and 90% points. Its count includes its share of the bonds, so a formally empty shell has one too.", "Energies are from the Fermi level, and states are counted down to −12 eV, or −17 for As 4s, As 4p and Se 4p. A shell may have gaps between its marks, so its centre is a mean and needn't be a level. Weight in a distant band can pull a mark far out, and the centre too.", "Densities of states are of both spins, and are converged to about 5%, except beside narrow peaks and in dips. Those at the Fermi level are averaged over about 0.1 eV, so beside a steep edge they take in its tail.", "The rest of the states lies in shells that aren't named, such as most elements' outer s, or in no orbital, as between the atoms. Most metals' empty p shells aren't projected on, so their neighbours' counts and shares take in part of that weight.", "These states are calculated without spin–orbit coupling, which would split Se 4p."], "structure": {"cell": {"a": 3.701, "b": 6.693, "c": 5.958}, "sites": [["Ni", "2a", 0, 0.0796, 0], ["Ni", "2a", 0, 0.3014, 0.3839], ["Ni", "2b", 0.5, 0.185, 0.6481], ["As", "2b", 0.5, 0.1402, 0.2544], ["Se", "2a", 0, 0.3657, 0.7683]], "relaxed_in": "r²SCAN", "starting_structure": "a calculated one from the Alexandria database"}, "values": {"filled_shells": {"Ni 3d": {"electrons_per_atom": 8.8, "centre_eV": -2.17, "lower_mark_eV": -4.3, "upper_mark_eV": -0.9}, "As 4s": {"electrons_per_atom": 1.7, "centre_eV": -12.38, "lower_mark_eV": -13.2, "upper_mark_eV": -6.9}, "As 4p": {"electrons_per_atom": 3.7, "centre_eV": -4.93, "lower_mark_eV": -6.9, "upper_mark_eV": -1.9}, "Se 4p": {"electrons_per_atom": 4.5, "centre_eV": -4.86, "lower_mark_eV": -6.7, "upper_mark_eV": -1.5}}, "states_at_the_fermi_level_per_eV_per_atom": 0.74, "mean_states_per_eV_per_atom_in_ranges_from_the_fermi_level": {"−1.5 to 0 eV": 0.99, "−0.3 to 0 eV": 0.74, "0 to 0.3 eV": 0.6, "0 to 1.5 eV": 0.57}, "shares_at_the_fermi_level_percent": {"Ni 3d": 67, "Se 4p": 14, "As 4p": 11, "As 4s": 2, "the rest": 6}, "states_at_the_fermi_level_per_eV_per_atom_of_its_element": {"Ni 3d": 0.83, "As 4s": 0.06, "As 4p": 0.4, "Se 4p": 0.53}}, "ground_state": {"method": "r²SCAN", "program": "our DFT code", "energy_above_hull_meV_per_atom": 49, "magnetic_order": "none"}, "notes_on_the_results": {"notes": ["Within 1.5 eV of the Fermi level the density of states, per eV and atom and averaged over about 0.1 eV, is highest (2.70) at the lower end of that range. Within 1.5 eV of the Fermi level it is lowest (0.39) at +0.90 eV."]}, "run_times": {"this_property": ["Our DFT code, r²SCAN single point with density of states (10 atoms, 360 k-points, 1,980-point k-mesh for the density of states): 67 s on 16 vCPUs (AMD EPYC)."]}}